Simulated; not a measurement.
{"formula": "C4H6HgN8", "space_group": "I4_1/a", "property": "electric field gradients and quadrupole couplings", "method": {"name": "r²SCAN+rVV10", "program": "dft", "known_error": "These runs use's own PAW data, which differ from the ground state's."}, "notes": ["The gradients are for atoms at rest. Vzz is the tensor's principal value of largest size. A coupling is the size of eQVzz/h, for the isotope's tabulated quadrupole moment Q (Stone, IAEA, INDC(NDS)-0833, 2021). A site's number counts its element's sites in the structure's order.", "Spin–orbit coupling is left out, which can move the gradients at and beside Hg. In our tests it moved some heavy elements' by next to nothing, and Bi's in Bi₂Se₃ by over half.", "Our tests had no ²H, and no ¹⁴N in a molecule. Where water or a CH₃, NH₃ or NH₄ group turns, a measured coupling is an average, and can be far smaller.", "The remaining notes are on the crystal's structure and ground state.", "The gap in r²SCAN+rVV10 is typically 20 to 30% too narrow, by our tests."], "caution": "Some of these results are doubtful; see the notes after them.", "structure": {"origin_choice": 2, "cell": {"a": 11.576, "c": 12.127}, "sites": [["Hg", "4a", 0, 0.25, 0.125], ["Hg", "4b", 0, 0.25, 0.625], ["C", "16f", 0.015, 0.0126, 0.2748], ["C", "16f", 0.1019, 0.0557, 0.3536], ["N", "16f", 0.0291, 0.4282, 0.1907], ["N", "16f", 0.0318, 0.0927, 0.7268], ["N", "16f", 0.1028, -0.0016, 0.8633], ["N", "16f", 0.1046, 0.0971, 0.8139], ["H", "16f", 0.1095, 0.1491, 0.3457], ["H", "16f", 0.0772, 0.0343, 0.4379], ["H", "16f", 0.1865, 0.0177, 0.3372]], "relaxed_in": "r²SCAN+rVV10", "starting_structure": "a measured one from the Crystallography Open Database"}, "values": {"sites": {"Hg1": {"Vzz_1e21_V_per_m2": 38.7, "asymmetry": 0.0, "Vzz_axis": "along c", "isotope": "201Hg", "quadrupole_coupling_size_MHz": 362, "highest_NQR_line_MHz": 181}, "Hg2": {"Vzz_1e21_V_per_m2": 6.47, "asymmetry": 0.0, "Vzz_axis": "along c", "isotope": "201Hg", "quadrupole_coupling_size_MHz": 60.6, "highest_NQR_line_MHz": 30.3}, "C1": {"Vzz_1e21_V_per_m2": 2.31, "asymmetry": 0.99}, "C2": {"Vzz_1e21_V_per_m2": 1.37, "asymmetry": 0.15}, "N1": {"Vzz_1e21_V_per_m2": 5.09, "asymmetry": 0.59, "isotope": "14N", "quadrupole_coupling_size_MHz": 2.51, "highest_NQR_line_MHz": 2.26}, "N2": {"Vzz_1e21_V_per_m2": 5.17, "asymmetry": 0.44, "isotope": "14N", "quadrupole_coupling_size_MHz": 2.55, "highest_NQR_line_MHz": 2.2}, "N3": {"Vzz_1e21_V_per_m2": -9.27, "asymmetry": 0.45, "isotope": "14N", "quadrupole_coupling_size_MHz": 4.58, "highest_NQR_line_MHz": 3.95}, "N4": {"Vzz_1e21_V_per_m2": -9.12, "asymmetry": 0.52, "isotope": "14N", "quadrupole_coupling_size_MHz": 4.51, "highest_NQR_line_MHz": 3.97}, "H1": {"Vzz_1e21_V_per_m2": 2.71, "asymmetry": 0.06, "isotope": "2H", "quadrupole_coupling_size_MHz": 0.187, "highest_NQR_line_MHz": 0.143}, "H2": {"Vzz_1e21_V_per_m2": 2.69, "asymmetry": 0.05, "isotope": "2H", "quadrupole_coupling_size_MHz": 0.186, "highest_NQR_line_MHz": 0.142}, "H3": {"Vzz_1e21_V_per_m2": 2.62, "asymmetry": 0.04, "isotope": "2H", "quadrupole_coupling_size_MHz": 0.181, "highest_NQR_line_MHz": 0.138}}}, "ground_state": {"method": "r²SCAN+rVV10", "program": "dft", "energy_above_hull_meV_per_atom": 317, "magnetic_order": "none"}, "notes_on_the_results": {"notes": ["We haven't compared a gradient at Hg1 and Hg2 with measurement, so the known error doesn't cover it.", "Where the asymmetry is near 1, Vzz's sign and axis say little.", "The remaining notes are on the crystal's structure and ground state.", "Its cell's c ends 8% shorter than in the measured structure from which it began, which is beyond the usual error."]}, "run_times": {"this_property": ["r²SCAN+rVV10 single point with electric field gradients (76 atoms, 4×4×4 k-mesh): 1.9 min on 4 vCPUs (Intel Xeon)."]}}